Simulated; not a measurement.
{"formula": "La2Mg3Ge6", "space_group": "Cmcm", "property": "relaxed structure and formation energy", "method": {"name": "r²SCAN", "program": "dft", "known_error": "On alloys and other crystals with few anions or none in our tests, it missed measured formation enthalpies by 0.05 eV per atom and volumes by 1.5% on average. Its competing phases and elements may have used any of our builds. Put on one zero, their energies agreed within 0.13 meV per atom in nine of ten, but about one magnetic run in fifty ended in another state."}, "notes": ["A learned potential took the relaxation's first steps, and DFT finished it. No distortion of lower symmetry was looked for, except any that an order of spins or orbitals brings, so the crystal may be unstable against one.", "The hull is built from a list of measured and predicted phases of these elements, in the same method. Most of those were relaxed by a learned potential and then loosely by DFT, which in a few left the potential's cell as it was.", "A label such as La1 counts that element's sites, in the structure's order.", "The formation energy is relative to double hcp La, hcp Mg and diamond Ge.", "Our list of phases has no other structure of this formula, so none was compared."], "caution": "Some of these results are doubtful; see the notes after them.", "values": {"formation_energy_eV_per_atom": -0.561, "energy_above_hull_meV_per_atom": 4, "cohesive_energy_eV_per_atom": 3.86, "band_gap_eV": 0.19, "gap_is_direct": false, "least_direct_gap_eV": 0.33, "density_g_per_cm3": 5.32, "volume_Å3_per_atom": 22.33, "magnetic_order": "none", "dimensions_of_bonding": 3, "is_polar": false, "nearest_neighbours_Å": {"Ge–Ge": 2.49, "Mg–Ge": 2.73, "La–Ge": 3.22}, "neighbours": {"La1 and La2": "8 Ge at 3.22 to 3.33 Å and 6 Mg at 3.50 to 3.61 Å", "Mg1": "5 Ge (4 at 2.73 and 1 at 2.78 Å) and 4 La at 3.50 Å", "Mg2": "4 Ge (2 at 2.77 and 2 at 2.78 Å), 4 Mg (1 at 3.08, 2 at 3.12 and 1 at 3.15 Å) and 4 La (2 at 3.58 and 2 at 3.61 Å)", "Ge1": "5 Mg (4 at 2.77 and 1 at 2.78 Å) and 4 La at 3.33 Å", "Ge2": "4 Mg at 2.78 Å and 4 La (2 at 3.31 and 2 at 3.32 Å)", "Ge3": "3 Ge (1 at 2.49 and 2 at 2.51 Å), 1 Mg at 2.73 Å and 2 La at 3.22 and 3.23 Å"}, "lowest_mixture_of_other_formulas": [{"formula": "La2MgGe6", "space_group": "C2/m", "share_of_atoms": 0.372, "formation_energy_eV_per_atom": -0.582, "structure_is_by_analogy": true}, {"formula": "Mg2Ge", "space_group": "Fm-3m", "share_of_atoms": 0.347, "formation_energy_eV_per_atom": -0.351, "structure_is_from": "the Materials Project"}, {"formula": "La6Ge11", "space_group": "P2_1/c", "share_of_atoms": 0.281, "formation_energy_eV_per_atom": -0.808, "structure_is_from": "the Materials Project"}], "energy_above_that_mixture_meV_per_atom": 4}, "structure": {"cell": {"a": 6.23, "b": 25.317, "c": 6.23}, "sites": [["La", "4c", 0, 0.1121, 0.25], ["La", "4c", 0, 0.3876, 0.25], ["Mg", "4c", 0, 0.6753, 0.25], ["Mg", "8e", 0.247, 0, 0], ["Ge", "4c", 0, 0.5656, 0.25], ["Ge", "4c", 0, 0.9325, 0.25], ["Ge", "16h", 0.2015, 0.2037, 0.5486]], "relaxed_in": "r²SCAN", "before_relaxation": {"source": "a guess, made by putting other elements into another crystal's structure, and relaxing or resizing it with learned potentials", "space_group": "Cmcm", "cell": {"a": 6.241, "b": 25.351, "c": 6.241}, "sites": [["La", "4c", 0, 0.1116, 0.25], ["La", "4c", 0, 0.3877, 0.25], ["Mg", "4c", 0, 0.6785, 0.25], ["Mg", "8e", 0.2482, 0, 0], ["Ge", "4c", 0, 0.5667, 0.25], ["Ge", "4c", 0, 0.934, 0.25], ["Ge", "16h", 0.2003, 0.2039, 0.5494]]}}, "notes_on_the_results": {"notes": ["With a gap as narrow as this crystal's, r²SCAN can put the wrong valley lowest, as it does in Ge.", "The relaxed crystal is itself among the listed phases, one built by analogy with a form of La₂Zn₃Ge₆.", "No moments survive from a start with parallel spins.", "The band gap is indirect, from a point near k = (0.39, 1, 0) to a point near k = (0.4, 0, 0.43). The least direct gap lies at a point near k = (0.42, 1, 0). Here k is in the reciprocal axes of the conventional cell.", "In r²SCAN, a gap as narrow as this crystal's is often half the real one, or less."]}, "run_times": {"relaxation_and_ground_state": ["The learned potential PET-MAD, first guess at the structure, which DFT may not use (22 atoms): 12 s on 4 vCPUs (AMD EPYC).", "r²SCAN single point, 4 runs (22 atoms): from 26 s (36 k-points, light settings) to 56 s (36 k-points, spin-polarised, light settings) on 4 vCPUs (Intel Xeon), summing to 3.0 min.", "r²SCAN single point (22 atoms, 96 k-points): 15 s on 16 vCPUs (Intel Xeon).", "r²SCAN relaxation (22 atoms, 48 k-points, 6 steps): 11 s on 16 vCPUs (AMD EPYC).", "r²SCAN single point with band energies, 3 runs (22 atoms, 48 k-points): from 7 s (bands at 13 k-points) to 23 s (bands at 78 k-points) on 16 vCPUs, summing to 43 s.", "Together these used 31 vCPU-minutes."]}}